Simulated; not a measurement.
{"material": "amorphous Hf₈₈Si₁₂ oxide", "nominal_atomic_percent": {"Hf": 29.33, "O": 66.67, "Si": 4.0}, "how_its_cells_were_made": "The learned potential PET-MAD-S 1.6 cooled 6 melts of about 99 atoms (starting temperature 4100 to 4500 K) at 91 to 99 K/ps, with its pressure corrected to DFT's, to 45% of their starting temperature, and then to 300 K in a few ps. VASP, in r²SCAN+rVV10 without spin, then relaxed each glass's atoms and volume at 0 K. Springs kept the hot anions from pairing. So fast a quench leaves more disorder than a real glass has, and the composition may really crystallise or unmix.", "cell": "Number 3 of 6. One cell's values scatter about the glass's.", "atoms_in_the_cell": {"Hf": 29, "O": 66, "Si": 4}, "structure": {"method": "A learned potential's quench, last relaxed in r²SCAN+rVV10 by our DFT code.", "cubic_cell_side_angstrom": 10.743, "positions_angstrom": {"Hf": [[7.66, 0.3, 8.9], [6.54, 8.83, 0.37], [10.12, 9.69, 9.93], [8.62, 5.41, 6.44], [4.0, 4.05, 2.76], [1.47, 3.81, 6.89], [0.04, 4.83, 3.54], [7.33, 2.92, 0.75], [2.03, 9.29, 5.34], [2.72, 9.01, 10.35], [9.82, 2.77, 8.92], [10.14, 8.76, 6.74], [0.4, 6.27, 9.13], [8.18, 5.83, 0.36], [8.25, 7.42, 3.63], [4.56, 4.92, 10.17], [4.92, 9.99, 7.58], [1.29, 1.62, 2.85], [2.2, 1.53, 10.16], [7.51, 1.67, 5.95], [2.79, 6.82, 2.47], [3.73, 1.52, 5.13], [5.24, 4.05, 6.47], [0.22, 8.77, 2.74], [5.01, 7.15, 4.81], [7.12, 4.14, 3.72], [3.11, 7.1, 7.57], [3.87, 9.89, 2.26], [8.94, 0.74, 3.23]], "O": [[7.48, 7.3, 1.63], [10.51, 8.69, 0.77], [3.94, 5.79, 3.78], [7.95, 2.43, 4.04], [10.69, 2.4, 6.98], [3.21, 2.28, 3.24], [1.32, 7.86, 6.85], [7.34, 0.19, 4.43], [4.27, 8.11, 3.16], [6.5, 8.57, 4.39], [2.34, 10.41, 3.58], [1.83, 4.97, 2.62], [8.94, 5.04, 4.48], [0.75, 10.49, 6.75], [2.17, 8.59, 1.58], [8.68, 3.75, 10.23], [3.5, 8.89, 8.51], [6.7, 0.1, 7.11], [8.16, 4.56, 1.94], [5.97, 9.91, 9.4], [1.72, 7.7, 3.9], [6.37, 1.81, 9.99], [10.53, 2.85, 3.21], [4.83, 0.05, 3.97], [1.45, 1.65, 5.09], [6.12, 9.93, 2.1], [8.16, 1.39, 1.57], [3.72, 8.27, 5.93], [2.05, 5.36, 8.01], [0.01, 9.17, 4.83], [5.83, 3.44, 2.06], [9.64, 1.03, 9.77], [5.11, 3.56, 8.46], [5.17, 3.78, 4.41], [4.06, 1.01, 8.72], [9.07, 9.94, 7.95], [6.4, 4.83, 10.61], [3.92, 2.89, 10.48], [3.28, 0.16, 0.64], [8.84, 9.26, 3.11], [10.04, 4.92, 7.82], [5.92, 8.15, 7.32], [10.25, 7.95, 8.72], [2.1, 7.16, 9.75], [0.79, 4.76, 5.33], [8.18, 9.84, 10.56], [7.27, 3.83, 6.01], [1.39, 2.21, 0.99], [4.38, 5.87, 6.4], [10.08, 6.83, 2.96], [7.14, 7.28, 9.73], [3.89, 5.46, 1.15], [4.77, 6.47, 8.92], [6.98, 5.76, 7.59], [1.2, 2.92, 9.01], [8.91, 7.34, 5.89], [5.46, 1.95, 6.08], [3.4, 10.71, 6.28], [1.32, 10.43, 9.76], [10.12, 5.89, 10.7], [8.22, 2.08, 7.83], [3.27, 3.21, 6.32], [0.01, 0.13, 2.53], [4.51, 8.58, 0.51], [6.72, 6.1, 4.39], [9.53, 0.88, 5.33]], "Si": [[6.25, 10.03, 3.74], [6.27, 6.98, 8.36], [0.22, 1.1, 6.03], [4.92, 2.2, 9.35]]}}, "density": {"method": "The volume that VASP's r²SCAN+rVV10 gave after the learned potential's quench.", "known_error": "It was 4% from the measured density (root mean square) in 45 oxide glasses and dense films.", "g_per_cm3": 8.5}, "thermal_conductivity": {"method": "Calculated by the harmonic theory of Allen and Feldman, in r²SCAN+rVV10 without spin, by our plane-wave PAW DFT code. That relaxed the cell's atoms again at its volume, to 0.003 eV/Å, and found its force constants by perturbation theory, at 500 eV and Γ. They were interpolated to 4×4×4 wavevectors, with the long-ranged forces of the Born charges. A mode's diffusivity sums its couplings to the others by the heat flux, and we gave that sum's delta function a Gaussian's standard deviation of 1.1 meV, which is four spacings of the lower half of the modes. The modes have Bose–Einstein statistics, and the structure is frozen at every temperature. Anharmonicity, the long free paths of sound waves, any electrons' heat and a film's interfaces are left out.", "known_error": "It usually reads low, and it failed its check on films. For about 55 bulk oxide glasses at room temperature, it gave a median 0.8 of the measured value, and 0.65 to 1.1 for eight in ten. About a quarter of those were measured as diffusivities, which we multiplied by our own heat capacities. For 19 oxide and nitride films the median was 0.8 too, but that range was 0.5 to 1.6, and it predicted the changes between one laboratory's films no better than assuming none. In–Zn and In–Ga–Zn oxides read 0.45 to 0.75, and no oxide of Hf or Zr could be checked. Other temperatures are nearly unchecked, and the cold values can be much lower still, as Si₃N₄'s was at 100 K.", "cautions": ["Some of these results are doubtful; see the notes after them."], "at_300_k_w_per_m_k": 0.758, "along_x_y_and_z_at_300_k_w_per_m_k": [0.778, 0.765, 0.73], "by_temperature_w_per_m_k": {"100 K": 0.384, "150 K": 0.522, "200 K": 0.625, "250 K": 0.702, "300 K": 0.758, "400 K": 0.829, "500 K": 0.87, "600 K": 0.895}, "notes_on_the_results": {"cautions": ["In this cell, some interpolated modes away from Γ are imaginary, and are left out."]}}, "dielectric_response": {"method": "Perturbation theory in r²SCAN+rVV10 by our DFT code, on a shifted 2×2×2 mesh, with the ions' part from the harmonic modes at Γ. One soft mode can dominate that part in a cell.", "known_error": "These weren't themselves checked against measurements. In 356 oxide cells both constants were a median 2% above those of a method in VASP, whose static constant erred by about 25% against measured oxides. That one was 1.6 to 1.8 times too high for five of nine films with much La or Zr, and only 0.4 to 0.6 of the four highest measured constants, those of Nb₂O₅, SrTa₂O₆, LaLuO₃ and a bismuth borate.", "electronic_dielectric_constant": 4.08, "static_dielectric_constant": 17.8, "mean_born_charges_e": {"Hf": 5.01, "O": -2.41, "Si": 3.44}}, "run_times": ["r²SCAN+rVV10 relaxation, perturbation theory with a field and Allen–Feldman sums in our DFT code (99 atoms): 745 s on 16 vCPUs (AMD EPYC)."]}